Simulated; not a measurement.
{"material": "amorphous Si₈₄B₁₆ oxynitride with 83% N", "nominal_atomic_percent": {"B": 6.79, "N": 47.78, "O": 9.79, "Si": 35.64}, "how_its_cells_were_made": "The learned potential PET-MAD-S 1.6 cooled 6 melts of about 99 atoms (starting temperature 3800 to 4300 K) at 110 to 120 K/ps, with its pressure corrected to DFT's, to 45% of their starting temperature, and then to 300 K in a few ps. VASP, in r²SCAN+rVV10 without spin, then relaxed each glass's atoms and volume at 0 K. Springs kept the hot anions from pairing. So fast a quench leaves more disorder than a real glass has, and the composition may really crystallise or unmix.", "caution": "Some of these results are doubtful; see the notes after them.", "cells": 6, "density": {"method": "The volume that VASP's r²SCAN+rVV10 gave after the learned potential's quench.", "known_error": "It was 4% from the measured density (root mean square) in 45 oxide glasses and dense films.", "g_per_cm3": 2.88}, "thermal_conductivity": {"method": "Calculated by the harmonic theory of Allen and Feldman, in r²SCAN+rVV10 without spin, by our plane-wave PAW DFT code. That relaxed each cell's atoms again at its volume, to 0.003 eV/Å, and found its force constants by perturbation theory, at 500 eV and Γ. They were interpolated to 4×4×4 wavevectors, with the long-ranged forces of the Born charges. A mode's diffusivity sums its couplings to the others by the heat flux, and we gave that sum's delta function a Gaussian's standard deviation of 1.9 to 2 meV, which is four spacings of the lower half of the modes. The modes have Bose–Einstein statistics, and the structure is frozen at every temperature. Anharmonicity, the long free paths of sound waves, any electrons' heat and a film's interfaces are left out.", "known_error": "It usually reads low, and it failed its check on films. For about 55 bulk oxide glasses at room temperature, it gave a median 0.8 of the measured value, and 0.65 to 1.1 for eight in ten. About a quarter of those were measured as diffusivities, which we multiplied by our own heat capacities. For 19 oxide and nitride films the median was 0.8 too, but that range was 0.5 to 1.6, and it predicted the changes between one laboratory's films no better than assuming none. In–Zn and In–Ga–Zn oxides read 0.45 to 0.75, and no oxide of Hf or Zr could be checked. Other temperatures are nearly unchecked, and the cold values can be much lower still, as Si₃N₄'s was at 100 K.", "numerical_tests": "In tests on three to fourteen oxide cells each, other k-points, a higher cutoff or HSE06 moved the value at 300 K by under 2%. Twice the atoms moved Al₂O₃'s by 2%, and SiO₂'s by −1 ± 8%. VASP's force constants, with our own sum, agreed within 3% in two cells.", "cautions": ["Some of these results are doubtful; see the notes after them."], "at_300_k_w_per_m_k": 1.33, "its_standard_error_over_the_cells": 0.03, "by_cell_at_300_k_w_per_m_k": {"1": 1.34, "2": 1.3, "3": 1.25, "4": 1.31, "5": 1.44, "6": 1.33}, "thermal_diffusivity_at_300_k_mm2_per_s": 0.655, "by_temperature_w_per_m_k": {"100 K": 0.473, "150 K": 0.775, "200 K": 1.01, "250 K": 1.19, "300 K": 1.33, "400 K": 1.51, "500 K": 1.63, "600 K": 1.7}, "notes_on_the_results": {"cautions": ["In every cell, halving or doubling the Gaussian changes the value at 100 K by 14 to 18%."]}}, "minimum_thermal_conductivity": {"method": "Cahill and Pohl's formula, for comparison, with the speeds of sound from Voigt's averages of VASP's r²SCAN+rVV10 elastic constants. For those a learned potential proposed how the ions follow a strain.", "known_error": "For about 75 oxides and nitrides, the value at 300 K was a median 1.0 times the measured one, and 0.7 to 1.6 for eight in ten. Such cells' Young's moduli average about a fifth under the measured ones, so the speeds are probably a tenth low.", "longitudinal_and_transverse_speeds_km_per_s": [9.52, 5.52], "at_300_k_w_per_m_k": 1.6, "at_high_temperature_w_per_m_k": 2.3}, "thermodynamics": {"method": "Our harmonic sums over the same r²SCAN+rVV10 modes of our DFT code, at constant volume.", "known_error": "They weren't checked against measurements. They leave out anharmonicity, expansion, the glass transition and the configurational entropy.", "heat_capacity_j_per_g_k": {"100 K": 0.169, "150 K": 0.321, "200 K": 0.466, "250 K": 0.595, "300 K": 0.705, "400 K": 0.875, "500 K": 0.99, "600 K": 1.07}, "vibrational_entropy_at_300_k_j_per_k_and_mole_of_atoms": 9.93, "zero_point_energy_mev_per_atom": 115.0}, "vibrations": {"method": "Our sums over the same harmonic r²SCAN+rVV10 modes and Allen–Feldman diffusivities of our DFT code, with the cells pooled. A participation ratio is 1 where all atoms share a mode's energy equally.", "known_error": "They weren't checked against measurements. In four cells of various glasses, VASP's wavenumbers agreed within about 5 cm⁻¹ (root mean square). So small a cell describes the lowest band poorly, and overstates a localised mode's participation ratio.", "columns": ["per cent of the modes", "their mean diffusivity in mm²/s", "per cent of the conductivity at 300 K", "their mean participation ratio at Γ", "per cent of the infrared intensity at Γ, by the Born charges of every cell"], "by_wavenumber_per_cm": {"0 to 100": [0.9, 2.691, 7.0, 0.21, 0.1], "100 to 200": [7.1, 0.984, 18.8, 0.44, 0.3], "200 to 300": [10.9, 0.813, 22.2, 0.47, 0.9], "300 to 400": [12.8, 0.724, 20.9, 0.49, 2.5], "400 to 500": [11.7, 0.589, 13.5, 0.47, 5.3], "500 to 600": [8.2, 0.502, 6.8, 0.46, 5.2], "600 to 700": [8.9, 0.385, 4.6, 0.37, 6.6], "700 to 800": [8.5, 0.252, 2.3, 0.32, 12.0], "800 to 900": [8.6, 0.212, 1.5, 0.24, 21.1], "900 to 1000": [7.8, 0.229, 1.1, 0.21, 17.9], "1000 to 1100": [6.3, 0.237, 0.7, 0.18, 11.6], "1100 to 1200": [4.2, 0.211, 0.3, 0.13, 6.4], "1200 to 1300": [2.4, 0.143, 0.1, 0.07, 4.4], "1300 to 1400": [1.0, 0.096, 0.0, 0.04, 3.1], "1400 to 1500": [0.5, 0.044, 0.0, 0.03, 1.6], "1800 to 1900": [0.1, 0.016, 0.0, 0.02, 0.2], "1900 to 2000": [0.1, 0.026, 0.0, 0.02, 0.7]}}, "dielectric_response": {"method": "Perturbation theory in r²SCAN+rVV10 by our DFT code, on a shifted 2×2×2 mesh, with the ions' part from the harmonic modes at Γ. One soft mode can dominate that part in a cell, so these are medians over every cell.", "known_error": "These weren't themselves checked against measurements. In 356 oxide cells both constants were a median 2% above those of a method in VASP, whose static constant erred by about 25% against measured oxides. That one was 1.6 to 1.8 times too high for five of nine films with much La or Zr, and only 0.4 to 0.6 of the four highest measured constants, those of Nb₂O₅, SrTa₂O₆, LaLuO₃ and a bismuth borate.", "electronic_dielectric_constant": 3.8, "static_dielectric_constant": 7.61, "mean_born_charges_e": {"B": 2.08, "N": -2.36, "O": -2.0, "Si": 3.31}}, "notes_on_the_results": {"caution": ["In these cells, as last relaxed in r²SCAN+rVV10 by our DFT code, boron has only two neighbours within 2 Å at 3 of 40 sites. The learned potential's fast quench often leaves such atoms, which a real glass needn't have. In r²SCAN+rVV10, cells with them typically have a harmonic mode at 1,800 to 2,100 cm⁻¹, which cells without them lack."]}, "run_times": ["r²SCAN+rVV10 relaxation, perturbation theory with a field and Allen–Feldman sums in our DFT code, 6 runs (97 to 101 atoms): 297 to 357 s each on 16 vCPUs (AMD EPYC)."]}